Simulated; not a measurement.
{"formula": "AgAlTeSe", "space_group": "I2_12_12_1", "property": "effective masses", "method": {"name": "r²SCAN+rVV10 without spin–orbit coupling or phonons, as the bare bands' conductivity masses, averaged over each edge's carriers at 300 K", "program": "The DFT code and BoltzTraP2 26.3.1", "known_error": "In our tests against HSE06 with spin–orbit coupling, r²SCAN's mean masses were 8% off for the electrons of 12 semiconductors and 13% off for the holes of nine, which were mostly too light."}, "notes": ["A carrier's mass is the harmonic mean over directions.", "The distance to the next band is the least at one k-point, among the states within 0.1 eV of the edge.", "Spin–orbit coupling on its heavy atoms can change the masses markedly.", "The remaining notes are on the crystal's structure and ground state.", "r²SCAN+rVV10 puts Cu's and Ag's filled d levels too high, so such a compound's gap is typically 0.6 to 1.1 eV too narrow, and can close.", "With spin–orbit coupling a gap in r²SCAN+rVV10 is usually too narrow, so it needn't be nearer the real one than the gap without."], "structure": {"cell": {"a": 6.075, "b": 6.28, "c": 11.387}, "sites": [["Ag", "4c", 0, 0.25, 0.1105], ["Al", "4c", 0, 0.25, 0.6165], ["Te", "4a", 0.733, 0, 0.25], ["Se", "4b", 0.25, 0.9593, 0]], "relaxed_in": "r²SCAN+rVV10", "starting_structure": "a calculated one, made by putting other elements into a structure from the Materials Project or the Crystallography Open Database and relaxing it with the learned potential PET-OMat"}, "values": {"electron_mass_mₑ": 0.18, "electron_masses_by_direction_mₑ": {"along c": 0.16, "along a": 0.18, "along b": 0.19}, "electron_density_of_states_mass_mₑ": 0.17, "effective_density_of_conduction_states_at_300_K_per_cm3": 1.8e+18, "conduction_bottom_at": "Γ", "distance_to_the_next_conduction_band_eV": 1.13, "hole_mass_mₑ": 0.97, "hole_masses_by_direction_mₑ": {"along a": 0.87, "along c": 0.99, "along b": 1.1}, "hole_density_of_states_mass_mₑ": 1.7, "effective_density_of_valence_states_at_300_K_per_cm3": 5.4e+19, "valence_top_at": "Γ", "distance_to_the_next_valence_band_eV": 0.01}, "ground_state": {"method": "r²SCAN+rVV10", "program": "dft", "energy_above_hull_meV_per_atom": 27, "magnetic_order": "none"}, "run_times": {"this_property": ["r²SCAN+rVV10 single point with band energies (8 atoms, 48 k-points, bands at 48 k-points): 25 s on 4 vCPUs (AMD EPYC).", "r²SCAN+rVV10 single point with band energies, 5 runs (8 atoms, 48 k-points): from 16 s (bands at 260 k-points) to 29 s (bands at 320 k-points) on 16 vCPUs (AMD EPYC), summing to 1.9 min.", "BoltzTraP2, band interpolation and Boltzmann transport (8 atoms, 4 bands, 819 irreducible k-points): 24 s on 4 vCPUs (Intel Xeon).", "Together these used 34 vCPU-minutes."]}}